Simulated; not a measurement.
{"conductor": "ZrN (rock salt)", "boundary": "Σ3 (110) twist boundary", "disorientation_deg": 60.0, "series": ["The resistance of grain boundaries in ZrN (rock salt): twist on (110)", "The resistance of the Σ3 (110) twist boundary in cubic conductors"], "method": "Landauer transmission at zero bias between two semi-infinite perfect crystals, from plane-wave PAW DFT in our DFT code, in r²SCAN, PBEsol and LAK (the meta-GGA of Lebeda, Aschebrock and Kümmel), all on one structure. The junction's potential comes from a slab of 188 atoms, with about 15 Å or more of each crystal, k-points that span 57 Å or more, Fermi–Dirac occupations at 300 K and no search for lower electronic states. Each crystal's potential comes from a bulk run of its own. The plane waves fade out smoothly around 510 eV in r²SCAN, 480 eV in PBEsol and 570 eV in LAK. The conductance per area, G, is averaged over the electrons' energies at 300 K, with the atoms at rest, and is summed over 486 inequivalent k-points in r²SCAN, which the program refined. With G₁ and G₂ the perfect crystals' ballistic conductances, the specific resistance is 1/G − (1/G₁ + 1/G₂)/2, a formula that takes the arriving electrons' directions to be randomised. 1 fΩ m² is 10⁻¹⁵ Ω m². In r²SCAN, PBEsol and LAK we left out the program's second self-consistent run, at 300 K and on refined k-points.", "structure_found_by": "The clean boundary is flat, ordered and at 0 K. 2,238 trials on interatomic potentials, ranked by the learned potential PET-MAD, proposed its forms, at the crystal's own composition. r²SCAN relaxed the best in a periodic bicrystal, whose boundaries are about 15 Å apart, and this is the lowest that ended soundly, or the simplest that ties with it. It was then set between two perfect crystals at r²SCAN's lattice, which were held at the offset of that bicrystal's grains, and r²SCAN relaxed the 23 Å between them again, in a slab with about 7 Å or more of each.", "tests": "On 15 ordered grain boundaries in 11 conductors, 25 Å of each crystal in the slab changed the resistance by at most 0.5%. Relaxing a region about 10 Å thicker around each of those boundaries changed its resistance by at most 2%. As a second code, SIESTA with TBtrans repeated 200 of our smaller ordered boundaries in PBEsol, on the same structures and by the same formula. Of those, 95 had a guest, and 183 were drawn at random. It gave no result on 2 more. Our DFT code's whole resistance differed from SIESTA's by a median 1.3%, and by at most 20%.", "lab_check": "We found no usable measurement of the resistance of a boundary or fault in such a compound. On elemental metals' clean boundaries this method missed its lab check, as in earlier studies, since real polycrystals resisted up to several times as much.", "doubts": ["Some of these results are doubtful; see the notes after them."], "results": {"r²SCAN": {"specific_resistance_fOhm_m2": 2.81, "conductance_per_fOhm_m2": 0.2714, "perfect_crystal's_ballistic_conductance_per_fOhm_m2": 1.14, "percent_of_channels_reflected": 76.1, "percent_that_must_reflect_for_want_of_a_channel_at_the_same_wavevector_of_this_cell": 9.0, "program's_estimate_of_the_k_sum's_error_in_the_conductance_percent": 0.4}, "PBEsol": {"specific_resistance_fOhm_m2": 2.8, "conductance_per_fOhm_m2": 0.2716, "perfect_crystal's_ballistic_conductance_per_fOhm_m2": 1.14, "percent_of_channels_reflected": 76.1, "percent_that_must_reflect_for_want_of_a_channel_at_the_same_wavevector_of_this_cell": 9.0, "program's_estimate_of_the_k_sum's_error_in_the_conductance_percent": 0.6}, "LAK": {"specific_resistance_fOhm_m2": 2.78, "conductance_per_fOhm_m2": 0.2729, "perfect_crystal's_ballistic_conductance_per_fOhm_m2": 1.13, "percent_of_channels_reflected": 76.0, "percent_that_must_reflect_for_want_of_a_channel_at_the_same_wavevector_of_this_cell": 9.0, "program's_estimate_of_the_k_sum's_error_in_the_conductance_percent": 0.4}}, "range_across_methods_as_percent_of_their_mean": 0.8, "resistivity_that_one_such_boundary_across_a_line_every_10_nm_would_add_uOhm_cm": {"r²SCAN": 28.1, "PBEsol": 28.0, "LAK": 27.8}, "copper_calculated_likewise": {"boundary": "Σ5 (210)[001] symmetric tilt boundary", "specific_resistance_fOhm_m2": {"r²SCAN": 0.142, "PBEsol": 0.14, "LAK": 0.146}, "this_boundary's_over_that": {"r²SCAN": 20, "PBEsol": 20, "LAK": 19}}, "the_boundary": {"about": "In r²SCAN, for the clean boundary in the periodic bicrystal. A bond joins unlike atoms within 2.87 Å. An atom is disturbed if its neighbours lie, as a root mean square, over a tenth of the shortest bond from their places in either grain.", "lattice_constants_A": [4.586, 4.586, 4.586], "energy_J_m2": 2.279, "excess_volume_A3_per_A2": 0.91, "repeat's_area_A2": 44.6, "the_boundary's_plane_is": "no mirror or glide plane", "disturbed_atoms_per_nm2": 53.8, "net_bonds_missing_per_nm2": 22.4, "shortest_distances_A": {"bicrystal": {"N–N": 3.01, "N–Zr": 2.13, "Zr–Zr": 3.1}, "bulk": {"N–N": 3.24, "N–Zr": 2.29, "Zr–Zr": 3.24}}}, "its_electrons": {"method": "r²SCAN", "percent_reflected_at_0.15_eV_below_the_Fermi_level_at_it_and_0.15_eV_above": [78, 76, 74], "least_and_most_Bader_charge_e": {"between_the_crystals": {"N": [-2.0, -1.8], "Zr": [1.44, 2.13]}, "in_the_lower_crystal": {"N": -1.98, "Zr": 1.97}}}, "structure": {"repeat_in_the_plane_A": [[5.6165, 0.0, 0.0], [0.0, 7.943, 0.0]], "lower_crystal": {"fills_the_heights_below_A": 3.958, "vectors_A": [[-1.8722, -2.6477, 0.0], [3.7444, -2.6477, 0.0], [-0.9361, 2.6477, 1.6214]], "atoms_A": [["Zr", 0.936, 5.295, 8.012], ["N", 2.808, 3.971, 11.254]]}, "atoms_between_A": [["N", 0.939, 1.326, 4.776], ["N", 4.679, 6.619, 4.77], ["N", 2.808, 3.971, 4.766], ["Zr", 2.808, -0.002, 4.787], ["Zr", 0.934, 5.295, 4.797], ["Zr", 4.68, 2.649, 4.79], ["N", 0.0, 3.971, 6.395], ["N", 3.741, 1.322, 6.397], ["N", 1.875, 6.627, 6.398], ["Zr", 1.877, 2.652, 6.386], ["Zr", -0.003, 0.002, 6.374], ["Zr", 3.743, 5.29, 6.374], ["N", 0.932, 1.324, 8.003], ["Zr", 0.94, 5.298, 8.0], ["N", 2.807, 3.972, 8.027], ["Zr", 2.808, -0.004, 8.011], ["Zr", 4.681, 2.659, 8.003], ["N", 4.678, 6.612, 8.015], ["N", 1.873, 6.616, 9.593], ["Zr", 3.755, 5.283, 9.649], ["N", 3.741, 1.34, 9.634], ["Zr", 1.851, 2.636, 9.645], ["Zr", 0.001, 0.013, 9.643], ["N", 0.007, 3.975, 9.655], ["N", 0.939, 1.345, 11.245], ["Zr", 2.775, 7.925, 11.239], ["Zr", 0.977, 5.331, 11.261], ["N", 4.672, 6.602, 11.275], ["N", 2.806, 3.946, 11.29], ["Zr", 4.667, 2.634, 11.335], ["Zr", 5.577, 0.008, 12.792], ["N", 3.714, 1.305, 12.833], ["Zr", 1.902, 2.68, 12.854], ["N", 0.039, 4.034, 12.865], ["N", 1.906, 6.591, 12.885], ["Zr", 3.766, 5.3, 12.972], ["N", 2.659, 4.019, 14.353], ["Zr", 2.873, 0.033, 14.407], ["N", 4.728, 6.664, 14.416], ["Zr", 0.816, 5.142, 14.559], ["Zr", 3.624, 2.906, 15.884], ["N", 1.918, 1.384, 16.027], ["Zr", 0.065, 0.073, 16.036], ["N", 5.467, 4.03, 16.089], ["Zr", 0.957, 2.749, 17.471], ["N", 4.713, 1.458, 17.558], ["N", 2.846, 4.015, 17.578], ["Zr", 4.709, 5.369, 17.588], ["N", 0.904, 6.743, 17.609], ["Zr", 2.768, 0.098, 17.651], ["Zr", 1.858, 5.415, 19.108], ["N", 5.613, 4.103, 19.153], ["Zr", 3.784, 2.718, 19.181], ["N", 1.862, 1.447, 19.168], ["Zr", 5.582, 0.124, 19.203], ["N", 3.746, 6.704, 19.198], ["N", 2.813, 4.075, 20.787], ["N", 0.931, 6.709, 20.808], ["Zr", 0.945, 2.766, 20.794], ["Zr", 2.808, 0.093, 20.8], ["Zr", 4.658, 5.413, 20.798], ["N", 4.679, 1.433, 20.85], ["N", -0.003, 4.077, 22.416], ["Zr", -0.002, 0.111, 22.431], ["N", 1.868, 1.437, 22.428], ["Zr", 3.747, 2.751, 22.443], ["N", 3.739, 6.725, 22.439], ["Zr", 1.871, 5.39, 22.44], ["N", 0.931, 6.728, 24.046], ["N", 4.681, 1.422, 24.045], ["N", 2.806, 4.079, 24.048], ["Zr", 4.683, 5.397, 24.057], ["Zr", 2.803, 0.104, 24.069], ["Zr", 0.932, 2.76, 24.069], ["N", 3.745, 6.724, 25.667], ["N", 1.868, 1.43, 25.673], ["N", -0.003, 4.079, 25.677], ["Zr", 1.87, 5.4, 25.653], ["Zr", -0.002, 0.108, 25.656], ["Zr", 3.74, 2.755, 25.646]], "upper_crystal": {"fills_the_heights_above_A": 26.485, "vectors_A": [[1.8722, -2.6477, 0.0], [3.7444, 2.6477, 0.0], [-2.8083, 0.0, 1.6214]], "atoms_A": [["Zr", 1.87, 5.402, 22.431], ["N", 3.742, 6.726, 25.674]]}}, "notes_on_the_results": {"doubts": ["In the transmission's longer slab r²SCAN leaves a force of 0.28 eV/Å on a relaxed atom."]}, "run_times": ["r²SCAN relaxation between two leads, in our DFT code (128 atoms): 151 s on 32 vCPUs (AMD EPYC).", "r²SCAN transmission in our DFT code (188 atoms): 153 s on one H100.", "PBEsol transmission in our DFT code (188 atoms): 119 s on one H100.", "LAK transmission in our DFT code (188 atoms): 165 s on one H100."]}